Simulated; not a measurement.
{"formula": "Sr2CuAgSb2", "space_group": "P-6m2", "property": "relaxed structure and formation energy", "method": {"name": "r²SCAN+rVV10", "program": "dft"}, "notes": ["A learned potential took the relaxation's first steps, and DFT finished it. No distortion of lower symmetry was looked for, except any that an order of spins or orbitals brings, so the crystal may be unstable against one.", "The hull is built from a list of measured and predicted phases of these elements, in the same method. Most of those were relaxed by a learned potential and then loosely by DFT, which in a few left the potential's cell as it was.", "In our tests the cohesive energies of 22 transition metals missed by 0.4 eV per atom on average, and a compound carries its elements' errors in proportion.", "A label such as Sb1 counts that element's sites, in the structure's order.", "The formation energy is relative to fcc Sr (ferromagnetic in r²SCAN+rVV10, unlike the real metal; the moments lower that metal by about 8 meV per Sr atom), fcc Cu, fcc Ag and rhombohedral Sb.", "Our list of phases has no other structure of this formula, so none was compared.", "With spin–orbit coupling a gap in r²SCAN+rVV10 is usually too narrow, so it needn't be nearer the real one than the gap without."], "caution": "Some of these results are doubtful; see the notes after them.", "values": {"formation_energy_eV_per_atom": -0.83, "energy_above_hull_meV_per_atom": 21, "cohesive_energy_eV_per_atom": 3.63, "band_gap_eV": 0.13, "gap_is_direct": false, "least_direct_gap_eV": 0.63, "density_g_per_cm3": 6.06, "volume_Å3_per_atom": 26.96, "magnetic_order": "none", "formation_energy_with_spin_orbit_eV_per_atom": -0.829, "band_gap_with_spin_orbit_eV": 0.0, "states_at_fermi_level_with_spin_orbit_per_eV_per_atom": 0.015, "dimensions_of_bonding": 3, "is_polar": false, "nearest_neighbours_Å": {"Ag–Sb": 2.68, "Cu–Sb": 2.68, "Sr–Cu": 3.44}, "neighbours": {"Sr": "3 Cu at 3.44 Å, 6 Sb (3 at 3.44 and 3 at 3.46 Å) and 3 Ag at 3.46 Å", "Cu": "3 Sb at 2.68 Å and 6 Sr at 3.44 Å", "Ag": "3 Sb at 2.68 Å and 6 Sr at 3.46 Å", "Sb1": "3 Ag at 2.68 Å and 6 Sr at 3.46 Å", "Sb2": "3 Cu at 2.68 Å and 6 Sr at 3.44 Å"}, "lowest_mixture_of_other_formulas": [{"formula": "SrAgSb", "space_group": "P6_3/mmc", "share_of_atoms": 0.5, "formation_energy_eV_per_atom": -0.87, "structure_is_by_analogy": true}, {"formula": "SrCuSb", "space_group": "P6_3/mmc", "share_of_atoms": 0.5, "formation_energy_eV_per_atom": -0.83, "structure_is_from": "the Materials Project"}], "energy_above_that_mixture_meV_per_atom": 21}, "structure": {"cell": {"a": 4.641, "c": 8.671}, "sites": [["Sr", "2g", 0, 0, 0.248], ["Cu", "1c", "1/3", "2/3", 0], ["Ag", "1f", "2/3", "1/3", 0.5], ["Sb", "1d", "1/3", "2/3", 0.5], ["Sb", "1e", "2/3", "1/3", 0]], "relaxed_in": "r²SCAN+rVV10", "before_relaxation": {"source": "a calculated one from the Open Quantum Materials Database", "space_group": "P3m1", "cell": {"a": 4.706, "c": 8.732}, "sites": [["Sr", "1a", 0, 0, 0], ["Sr", "1a", 0, 0, 0.4952], ["Cu", "1b", "1/3", "2/3", 0.2378], ["Ag", "1c", "2/3", "1/3", 0.7359], ["Sb", "1b", "1/3", "2/3", 0.7553], ["Sb", "1c", "2/3", "1/3", 0.2521]]}}, "notes_on_the_results": {"notes": ["The values with spin–orbit coupling rest on a further run, with no atom moved. All the others leave it out. The states at the Fermi level that it has with the coupling are averaged over about 0.1 eV, and the mesh of k-points doesn't resolve so few.", "With a gap as narrow as this crystal's, r²SCAN+rVV10 can put the wrong valley lowest, as it does in Ge.", "The crystal's relaxation began in space group P3m1 with 6 atoms in the primitive cell, and ended within 0.03 Å of the higher symmetry of space group P-6m2.", "No moments survive from a start with parallel spins.", "The band gap is indirect, from Γ to M. The least direct gap lies at Γ.", "With spin–orbit coupling it has no gap, as the valence and conduction bands touch.", "In r²SCAN+rVV10, a gap as narrow as this crystal's is often half the real one, or less."], "on_the_method": {"known_error": "On compounds with a large volume per atom in our tests, it missed measured formation enthalpies by 0.06 eV per atom and volumes by 1.7% on average. Its competing phases and elements may have used any of our builds. Put on one zero, their energies agreed within 0.13 meV per atom in nine of ten, but about one magnetic run in fifty ended in another state."}}, "run_times": {"relaxation_and_ground_state": ["The learned potential PET-MAD, first guess at the structure, which DFT may not use (6 atoms): 19 s on 4 vCPUs (AMD EPYC).", "r²SCAN+rVV10 single point, 5 runs (6 atoms): from 5 s (81 k-points, light settings) to 11 s (288 k-points) on 4 vCPUs (AMD EPYC), summing to 41 s.", "r²SCAN+rVV10 relaxation, 2 runs (6 atoms, 196 k-points): 12 s (5 steps) and 16 s (3 steps) on 4 vCPUs (AMD EPYC).", "r²SCAN+rVV10 relaxation (6 atoms, 288 k-points, 4 steps): 10 s on 16 vCPUs (AMD EPYC).", "r²SCAN+rVV10 single point with band energies, 2 runs (6 atoms, 196 k-points): 12 s (bands at 21 k-points) and 20 s (bands at 112 k-points) on 4 vCPUs (AMD EPYC).", "r²SCAN+rVV10+SOC single point with band energies (6 atoms, 81 k-points, bands at 10 k-points): 18 s on 4 vCPUs (AMD EPYC).", "r²SCAN+rVV10+SOC single point with density of states (6 atoms, 196 k-points, 1,568-point k-mesh for the density of states): 67 s on 16 vCPUs (AMD EPYC).", "Together these used 30 vCPU-minutes."]}}